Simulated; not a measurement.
{"formula": "Co2CrGe", "space_group": "P4/mmm", "property": "electric field gradients and quadrupole couplings", "method": {"name": "r²SCAN", "program": "dft", "known_error": "In our tests on 74 crystals, none a known magnet or with a U, 83 quadrupole couplings lay typically 10% from the measured ones, but small ones can be far off, and in four salts with nearly degenerate d orbitals Fe's Mössbauer splittings were mostly 1.6 to 3 times too large."}, "notes": ["The gradients are for atoms at rest. Vzz is the tensor's principal value of largest size. A coupling is the size of eQVzz/h, for the isotope's tabulated quadrupole moment Q (Stone, IAEA, INDC(NDS)-0833, 2021).", "The gradients are those of the magnetic state, whose order, uneven filling of the orbitals or slight distortion can give a site a gradient or an asymmetry that the structure's symmetry forbids. Where it makes a site's atoms differ, the largest is given. An NQR line leaves out the hyperfine field of that order, which would split it.", "The remaining notes are on the crystal's structure and ground state.", "r²SCAN puts the magnetic metals Cr, Fe and Co too low in energy beside many of their compounds, so one that has been made can seem unstable, most of all where that element is among its competing phases.", "r²SCAN can give a metal moments that are too large, or that the real one lacks, and can choose the wrong order."], "caution": "Some of these results are doubtful; see the notes after them.", "values": {"sites": {"Co": {"Vzz_1e21_V_per_m2": 3.81, "asymmetry": 0.39, "Vzz_axis": "along c", "isotope": "59Co", "quadrupole_coupling_size_MHz": 38.7, "highest_NQR_line_MHz": 8.16}, "Cr": {"Vzz_1e21_V_per_m2": -1.43, "asymmetry": 0.0, "isotope": "53Cr", "quadrupole_coupling_size_MHz": 5.17, "highest_NQR_line_MHz": 2.59}, "Ge": {"Vzz_1e21_V_per_m2": 6.16, "asymmetry": 0.0, "isotope": "73Ge", "quadrupole_coupling_size_MHz": 29.2, "highest_NQR_line_MHz": 4.86}}}, "structure": {"cell": {"a": 3.954, "c": 2.958}, "sites": [["Co", "2e", 0, 0.5, 0.5], ["Cr", "1a", 0, 0, 0], ["Ge", "1c", 0.5, 0.5, 0]], "relaxed_in": "r²SCAN", "starting_structure": "a calculated one from the Open Quantum Materials Database"}, "ground_state": {"method": "r²SCAN", "program": "dft", "energy_above_hull_meV_per_atom": 86, "magnetic_order": "ferromagnetic"}, "notes_on_the_results": {"notes": ["By Löwdin's projections, Co's d orbitals hold 7.91 electrons, and dxy + dx²−y² − (dxz + dyz)/2 − dz² is +0.08, with z along the axis of Vzz. These counts move charge from anions to cations, so they compare only between sites with like neighbours, and to about 0.03 electron. A positive imbalance makes Vzz more positive, but uneven p orbitals, which aren't counted, often outweigh it.", "At Cr and Ge, a coarser mesh of k-points may change the gradient by up to a quarter, or by 0.04 × 10²¹ V/m² where it is small.", "The remaining notes are on the crystal's structure and ground state.", "The crystal lies 86 meV per atom above another structure of this formula, one from the Materials Project in space group Fm-3m."]}, "run_times": {"this_property": ["r²SCAN single point with electric field gradients, 2 runs (4 atoms, spin-polarised): 64 s (20,800 k-points) and 77 s (8,550 k-points) on 16 vCPUs.", "r²SCAN single point (4 atoms, 4,320 k-points, spin-polarised): 2.3 min on 4 vCPUs (Intel Xeon).", "Together these used 47 vCPU-minutes."]}}